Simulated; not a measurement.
{"formula": "La6RhBi2", "space_group": "P-62m", "property": "Bader charges", "method": {"name": "r²SCAN+rVV10, with Bader's analysis of the density", "program": "our DFT code", "known_error": "In our tests on over 100 crystals, our DFT code's and VASP's mean charges of an element differed by 0.01 e in the median, and by about 0.3 e at most, in perchlorates, where our DFT code's match a calculation with all the electrons."}, "notes": ["Sites are numbered by element in the order of the structure's list, and are given only where an element's atoms differ by 0.05 e or more.", "A Bader charge is not an oxidation state: in a salt it's usually smaller, and in an alloy it also counts how the atoms share the space.", "Our own script averages the atoms' charges, and gives any maximum of the density on a bond between two like atoms of a non-metal or metalloid to those atoms.", "The values leave out spin–orbit coupling.", "The remaining notes are on the crystal's structure and ground state.", "r²SCAN+rVV10 can give a metal moments that are too large, or that the real one lacks, and can choose the wrong order."], "caution": "Some of these results are doubtful; see the notes after them.", "structure": {"cell": {"a": 8.852, "c": 4.236}, "sites": [["La", "3f", 0.4096, 0, 0], ["La", "3g", 0.7644, 0, 0.5], ["Rh", "1a", 0, 0, 0], ["Bi", "2d", "1/3", "2/3", 0.5]], "relaxed_in": "r²SCAN+rVV10", "starting_structure": "a calculated one from the Alexandria database"}, "values": {"mean_charges_e": null}, "ground_state": {"method": "r²SCAN+rVV10", "program": "our DFT code", "energy_above_hull_meV_per_atom": 41, "magnetic_order": "ferromagnetic", "kind_of_order_is_decided_in_this_method": false}, "notes_on_the_results": {"notes": ["A run for this analysis departs from the ground state's: a moment differs by 0.38 μB. So one of the two isn't converged, or they are in different states. For that reason its figures, which follow, don't count as the crystal's values.", "Bader charges, in e, as each element's mean: La +0.91, Rh −2.06 and Bi −1.71.", "Where an element's atoms differ, their charges by site are: La1 +0.93 to +0.99 and La2 +0.85.", "The atoms' regions have mean volumes, in Å³, of: La 28.7, Rh 31.7 and Bi 41.8.", "The remaining notes are on the crystal's structure and ground state.", "The magnetic order is undecided, since the lowest states are too close to rank with confidence.", "In its magnetic order, a distortion strains the crystal by up to 0.6% and shifts atoms by up to 0.07 Å, which is averaged out in the structure that is given."]}, "run_times": {"this_property": ["Our DFT code, r²SCAN+rVV10 single point with Bader charges (9 atoms, 432 k-points, spin-polarised): 12 min on 16 vCPUs (Intel Xeon)."]}}